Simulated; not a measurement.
{"formula": "Y2RuPdC", "space_group": "P4/mmm", "property": "Bader charges", "method": {"name": "r²SCAN, with Bader's analysis of the density", "program": "our DFT code", "known_error": "In our tests on over 100 crystals, our DFT code's and VASP's mean charges of an element differed by 0.01 e in the median, and by about 0.3 e at most, in perchlorates, where our DFT code's match a calculation with all the electrons."}, "notes": ["A Bader charge is not an oxidation state: in a salt it's usually smaller, and in an alloy it also counts how the atoms share the space.", "Our own script averages the atoms' charges, and gives any maximum of the density on a bond between two like atoms of a non-metal or metalloid to those atoms.", "Electrons between the atoms, as in an electride, count as an atom's unless the density has a maximum there."], "values": {"mean_charges_e": {"Y": 1.76, "Ru": -0.48, "Pd": -1.45, "C": -1.58}, "mean_basin_volumes_Å3": {"Y": 15.0, "Ru": 22.3, "Pd": 28.8, "C": 12.4}}, "structure": {"cell": {"a": 4.944, "c": 3.829}, "sites": [["Y", "2e", 0, 0.5, 0.5], ["Ru", "1a", 0, 0, 0], ["Pd", "1c", 0.5, 0.5, 0], ["C", "1b", 0, 0, 0.5]], "relaxed_in": "r²SCAN", "starting_structure": "a calculated one from the Alexandria database"}, "ground_state": {"method": "r²SCAN", "program": "our DFT code", "energy_above_hull_meV_per_atom": 42, "magnetic_order": "none"}, "run_times": {"this_property": ["Our DFT code, r²SCAN single point with Bader charges (5 atoms, 882 k-points): 14 s on 4 vCPUs (AMD EPYC)."]}}